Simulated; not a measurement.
{"formula": "LaInPo2", "space_group": "Amm2", "property": "effective masses", "method": {"name": "r²SCAN+rVV10 without spin–orbit coupling or phonons, as the bare bands' conductivity masses, averaged over each edge's carriers at 300 K", "program": "The DFT code and BoltzTraP2 26.3.1", "known_error": "In our tests against HSE06 with spin–orbit coupling, r²SCAN's mean masses were 8% off for the electrons of 12 semiconductors and 13% off for the holes of nine, which were mostly too light."}, "notes": ["A carrier's mass is the harmonic mean over directions.", "The distance to the next band is the least at one k-point, among the states within 0.1 eV of the edge.", "Spin–orbit coupling on its heavy atoms can change the masses markedly.", "Coordinates of k are in the reciprocal axes of the conventional cell.", "The remaining notes are on the crystal's structure and ground state.", "Nearly all the compounds of Po from which the hull is built are copies of like elements' compounds, so a missing competing phase is likelier than usual.", "The ground state's two gaps alone don't show whether spin–orbit coupling has inverted the bands.", "Without spin–orbit coupling, the gap in r²SCAN+rVV10 of a compound of Pb, Bi or Po can be far wider than the real one, as it is in PbTe and Bi₂Te₃.", "With spin–orbit coupling a gap in r²SCAN+rVV10 is usually too narrow, unless the bands are inverted, so it needn't be nearer the real one than the gap without."], "caution": "Some of these results are doubtful; see the notes after them.", "structure": {"cell": {"a": 4.734, "b": 4.53, "c": 12.329}, "sites": [["La", "2a", 0, 0, 0], ["In", "2b", 0.5, 0, 0.192], ["Po", "2a", 0, 0, 0.7101], ["Po", "2b", 0.5, 0, 0.431]], "relaxed_in": "r²SCAN+rVV10", "starting_structure": "a guess, made by putting other elements into another crystal's structure, with its cell estimated from like compounds, by learned potentials and a fit to DFT's volumes"}, "values": {"electron_mass_mₑ": 0.2, "electron_masses_by_direction_mₑ": {"along a": 0.098, "along b": 0.23, "along c": 1.6}, "electron_density_of_states_mass_mₑ": 1.1, "effective_density_of_conduction_states_at_300_K_per_cm3": 2.8e+19, "conduction_bottom_at": "zone-boundary point k = (0, 0.5, 0.5)", "distance_to_the_next_conduction_band_eV": 0.4, "hole_mass_mₑ": 0.2, "hole_masses_by_direction_mₑ": {"along a": 0.11, "along b": 0.17, "along c": 2.1}, "hole_density_of_states_mass_mₑ": 0.47, "effective_density_of_valence_states_at_300_K_per_cm3": 8.1e+18, "valence_top_at": "near k = (0.5, 0, 0.67)", "distance_to_the_next_valence_band_eV": 1.07}, "ground_state": {"method": "r²SCAN+rVV10", "program": "dft", "energy_above_hull_meV_per_atom": 0, "magnetic_order": "none"}, "notes_on_the_results": {"notes": ["HSE06 puts the conduction bottom near k = (0.5, 0, 0.43), so the electrons' masses may differ from these.", "Spin–orbit coupling may invert these bands, which would make these masses false."]}, "run_times": {"this_property": ["r²SCAN+rVV10 single point with band energies, 3 runs (4 atoms, 200 k-points): from 22 s (bands at 80 k-points) to 38 s (bands at 263 k-points) on 4 vCPUs (Intel Xeon), summing to 84 s.", "r²SCAN+rVV10 single point with band energies, 3 runs (4 atoms, 200 k-points): from 8 s (bands at 268 k-points) to 23 s (bands at 320 k-points) on 16 vCPUs, summing to 51 s.", "BoltzTraP2, band interpolation and Boltzmann transport (4 atoms, 3 bands, 602 irreducible k-points): 31 s on 4 vCPUs (AMD EPYC).", "Together these used 21 vCPU-minutes."]}}